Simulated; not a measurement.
{"formula": "Ta3Pt5", "space_group": "P4/mmm", "property": "Bader charges", "method": {"name": "r²SCAN, with Bader's analysis of the density", "program": "our DFT code", "known_error": "In our tests on over 100 crystals, our DFT code's and VASP's mean charges of an element differed by 0.01 e in the median, and by about 0.3 e at most, in perchlorates, where our DFT code's match a calculation with all the electrons."}, "notes": ["Sites are numbered by element in the order of the structure's list, and are given only where an element's atoms differ by 0.05 e or more.", "A Bader charge is not an oxidation state: in a salt it's usually smaller, and in an alloy it also counts how the atoms share the space.", "Our own script averages the atoms' charges, and gives any maximum of the density on a bond between two like atoms of a non-metal or metalloid to those atoms.", "Electrons between the atoms, as in an electride, count as an atom's unless the density has a maximum there.", "The values leave out spin–orbit coupling."], "structure": {"cell": {"a": 3.405, "c": 11.296}, "sites": [["Ta", "1a", 0, 0, 0], ["Ta", "2h", 0.5, 0.5, 0.3636], ["Pt", "1b", 0, 0, 0.5], ["Pt", "2g", 0, 0, 0.2553], ["Pt", "2h", 0.5, 0.5, 0.1216]], "relaxed_in": "r²SCAN", "starting_structure": "a calculated one from the Alexandria database"}, "values": {"mean_charges_e": {"Ta": 1.72, "Pt": -1.03}, "charges_of_unlike_sites_e": {"Ta1": 1.8, "Ta2": 1.69, "Pt1": -1.32, "Pt2": -0.99, "Pt3": -0.94}, "mean_basin_volumes_Å3": {"Ta": 12.4, "Pt": 18.8}}, "ground_state": {"method": "r²SCAN", "program": "our DFT code", "energy_above_hull_meV_per_atom": 64, "magnetic_order": "none"}, "run_times": {"this_property": ["Our DFT code, r²SCAN single point with Bader charges (8 atoms, 600 k-points): 24 s on 4 vCPUs (AMD EPYC)."]}}